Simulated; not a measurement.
{"formula": "Ca2Zn2P3", "space_group": "C2/m", "property": "Seebeck coefficient against doping and temperature", "of": {"carriers": "electrons"}, "method": {"name": "Boltzmann equation at a constant relaxation time, on HSE06's bands with spin–orbit coupling, as our own script fitted them to its levels and r²SCAN's", "program": "The DFT code and BoltzTraP2 26.3.1", "known_error": "In our tests on 16 doped crystals with gaps under 1 eV in r²SCAN, it missed 66 measured coefficients by 20 μV/K in the median, and nine in ten by under 70. Our checks add no k-points between the lines that a note describes, so a value can occasionally be off by several times what they show, above all where many bands cross near an edge, as in a supercell."}, "notes": ["Each mass is that of one parabolic band with as many electrons and the same conductivity or Seebeck coefficient. Those are of the electrons alone, and count the undoped crystal's own among them.", "The values without an axis are for grains of all orientations side by side. In so low a symmetry the axes are the conductivity's principal ones, which are found anew at each doping and temperature.", "While one sign of carrier conducts, the coefficient depends on how the relaxation time changes with energy, and not on its length. The second set of values has scattering in proportion to the density of states, which in doped crystals missed measurements by more, nearly always falling short, and sometimes had the wrong sign.", "The highest power factor is sought among the dopings of 10¹⁷ to 10²¹ per cm³ that give the coefficient the carriers' own sign, and leave the Fermi level within 0.5 eV of the gap.", "Doping only moves the Fermi level in the static crystal's bands, which is crude at 10²¹ per cm³. Phonon drag and polarons are left out, and whether the crystal can be so doped or so heated isn't calculated."], "caution": "Some of these results are doubtful; see the notes after them.", "values": {"net_doping_per_cm3": [1e+18, 1e+19, 1e+20, 1e+21], "seebeck_coefficient_microvolt_per_K": {"300 K": [-512, -315, -131, -9], "600 K": [-585, -387, -192, -28], "900 K": [-526, -423, -227, -52]}, "seebeck_coefficient_with_scattering_by_density_of_states_microvolt_per_K": {"300 K": [-480, -284, -109, 0], "600 K": [-556, -359, -167, -2], "900 K": [-478, -395, -200, -12]}, "seebeck_coefficient_by_axis_microvolt_per_K": {"best conducting": {"300 K": [-515, -318, -133, -9], "600 K": [-587, -389, -194, -22], "900 K": [-525, -424, -227, -41]}, "second": {"300 K": [-498, -301, -118, -12], "600 K": [-573, -375, -183, -50], "900 K": [-534, -419, -226, -87]}, "third": {"300 K": [-533, -336, -145, 3], "600 K": [-596, -398, -198, -21], "900 K": [-513, -428, -230, -51]}}, "conductivity_over_relaxation_time_1e18_per_ohm_m_s": {"300 K": [0.059, 0.59, 5.8, 38], "600 K": [0.056, 0.56, 5.4, 36], "900 K": [0.058, 0.51, 5.0, 33]}, "conductivity_over_relaxation_time_by_axis_1e18_per_ohm_m_s": {"best conducting": {"300 K": [0.12, 1.2, 12, 87], "600 K": [0.12, 1.2, 12, 80], "900 K": [0.13, 1.1, 11, 72]}, "second": {"300 K": [0.041, 0.41, 3.7, 21], "600 K": [0.035, 0.35, 3.3, 22], "900 K": [0.035, 0.31, 2.9, 22]}, "third": {"300 K": [0.011, 0.11, 1.2, 5.9], "600 K": [0.011, 0.12, 1.2, 6.2], "900 K": [0.013, 0.11, 1.1, 6.3]}}, "undoped_seebeck_coefficient_microvolt_per_K": {"600 K": 15, "900 K": 8}, "undoped_seebeck_coefficient_with_scattering_by_density_of_states_microvolt_per_K": {"600 K": 127, "900 K": 96}, "undoped_seebeck_coefficient_by_axis_microvolt_per_K": {"best conducting": {"600 K": 24, "900 K": 15}, "second": {"600 K": 112, "900 K": 73}, "third": {"600 K": -352, "900 K": -280}}, "undoped_conductivity_over_relaxation_time_1e18_per_ohm_m_s": {"600 K": 0.00076, "900 K": 0.028}, "undoped_conductivity_over_relaxation_time_by_axis_1e18_per_ohm_m_s": {"best conducting": {"600 K": 0.0017, "900 K": 0.062}, "second": {"600 K": 0.00045, "900 K": 0.017}, "third": {"600 K": 0.00016, "900 K": 0.0054}}, "undoped_carriers_of_each_sign_per_cm3": {"600 K": 6600000000000000.0, "900 K": 2.7e+17}, "fermi_level_above_the_conduction_band_bottom_eV": {"300 K": [-0.09, -0.03, 0.05, 0.33], "600 K": [-0.23, -0.11, 0.02, 0.33], "900 K": [-0.39, -0.21, -0.02, 0.31]}, "conductivity_mass_in_electron_masses": {"300 K": [0.48, 0.48, 0.49, 0.74], "600 K": [0.51, 0.51, 0.52, 0.78], "900 K": [0.55, 0.55, 0.57, 0.84]}, "seebeck_mass_in_electron_masses": {"300 K": [1.2, 1.2, 1.1, null], "600 K": [1.0, 1.0, 0.97, 0.46], "900 K": [0.91, 0.9, 0.87, 0.58]}, "highest_power_factor_over_relaxation_time_1e10_W_per_m_K2_s": {"300 K": 10, "600 K": 20, "900 K": 28}, "doping_at_that_power_factor_per_cm3": {"300 K": 7e+19, "600 K": 1e+20, "900 K": 2e+20}, "seebeck_coefficient_at_that_power_factor_microvolt_per_K": {"300 K": -154, "600 K": -167, "900 K": -176}, "gap_of_these_bands_eV": 0.98}, "structure": {"cell": {"a": 15.193, "b": 4.037, "c": 11.211, "beta": 126.17}, "sites": [["Ca", "4i", 0.1105, 0, 0.4558], ["Ca", "4i", 0.2314, 0, 0.8328], ["Zn", "4i", 0.0904, 0, 0.1544], ["Zn", "4i", 0.4582, 0, 0.1863], ["P", "4i", 0.1159, 0, 0.9626], ["P", "4i", 0.3464, 0, 0.6977], ["P", "4i", 0.4259, 0, 0.3814]], "relaxed_in": "r²SCAN", "starting_structure": "a calculated one, made by putting other elements into a structure from the Materials Project or the Crystallography Open Database and relaxing it with the learned potential PET-OMat"}, "ground_state": {"method": "r²SCAN", "program": "dft", "energy_above_hull_meV_per_atom": 14, "magnetic_order": "none"}, "notes_on_the_results": {"notes": ["The bands are r²SCAN's, corrected by a fit to HSE06's own levels at 41 k-points. Near the edges the fit misses a point that is left out of it by about 5 meV, on average.", "The bands have a gap of 0.98 eV, against a gap of 0.60 eV in r²SCAN with spin–orbit coupling. HSE06 was made self-consistent on a thin k-mesh, which can widen a narrow gap by about 0.05 eV.", "Within 0.3 eV of their bottom, the conduction bands have minima at the zone-boundary point k = (1, 0, −0.5) (one valley). Here k is in the reciprocal axes of the conventional cell. Valleys with a barrier of under 15 meV between them count as one. Where two bands cross, the interpolation can make the crossing look like a valley.", "The sums count the calculated bands' states within 1.2 eV of the band edges, with BoltzTraP2's limit on the Fermi function's argument (fd._FD_XMAX) set to 60. For the second set, our script finds the mean squared velocity at each energy in bins of 0.005 meV, on up to eight randomly shifted k-meshes.", "BoltzTraP2 interpolated the bands from 889 k-points that symmetry leaves distinct, and misses further points near the edges by about 1 meV. The crystal's lattice planes lie up to 9.1 Å apart, so each k-point near a band edge was put on a line of 12 across the zone, at right angles to those planes. As a check, the sums were repeated with lines of half as many, and with a Fourier series that is smoother from one line to the next, each time with other random shifts. That changes the given tables of Seebeck coefficients and conductivities by 2% or less, with a coefficient's size taken as at least 86 μV/K and at most 500. A Seebeck mass is also null where the coefficient is under 10 μV/K in size.", "The undoped crystal's own electrons and holes change the coefficient by 10 μV/K or more up to 10¹⁸ per cm³ at 900 K, and the second set's often at heavier doping and lower temperature too. Those values hang on the gap, and on giving electrons and holes the same relaxation time.", "The undoped values hang on the gap, and the coefficient above all on the assumption that electrons and holes have the same relaxation time. At 600 K they hold only for a perfect crystal, since a real one's defects can outnumber so few carriers. At 300 K so few carriers cross the gap that they aren't given.", "The remaining notes are on the crystal's structure and ground state.", "At its size, the gap in r²SCAN is typically 20 to 40% too narrow, by our tests, and can be under half the real one."]}, "run_times": {"this_property": ["r²SCAN+SOC single point with band energies, 7 runs (14 atoms, 81 k-points): from 14 s (bands at 14 k-points) to 70 s (bands at 43 k-points) on 16 vCPUs, summing to 4.9 min.", "Gaussian-process model of a hybrid's correction to the bands, 3 runs: 1 s each on 4 vCPUs (Intel Xeon), summing to 3 s.", "HSE06+SOC single point with band energies, 2 runs (14 atoms, 24 k-points, light settings): 95 s (bands at 12 k-points) and 2.2 min (bands at 18 k-points) on 16 vCPUs (AMD EPYC).", "r²SCAN+SOC single point with band energies, 4 runs (14 atoms, 81 k-points): from 1.9 min (bands at 123 k-points) to 2.3 min (bands at 122 k-points) on 16 vCPUs (Intel Xeon), summing to 8.2 min.", "BoltzTraP2, band interpolation and Boltzmann transport, 3 runs (14 atoms, 8 bands): from 23 s to 51 s (both of those: 889 irreducible k-points) on 4 vCPUs (AMD EPYC), summing to 2.0 min.", "BoltzTraP2, band interpolation and search for valleys (14 atoms, 8 bands, 405 irreducible k-points): 16 s on 4 vCPUs (AMD EPYC).", "Together these used 4.6 vCPU-hours."]}}